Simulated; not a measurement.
{"formula": "Cd4Te3S", "space_group": "Pmm2", "property": "point defect", "of": {"defect": "V on Cd's site", "site": ["Cd", "1b", 0, 0.5, 0.0561]}, "method": {"name": "HSE06 supercell at one k-point, with the atoms held where r²SCAN+rVV10 left them after a search in PBEsol, and corrected for its size", "program": "VASP 6.6.1, with our DFT code for the band gap and the permittivities, and pydefect 0.10.1 for the correction", "known_error": "Twelve levels of V to Ni in five semiconductors, none an oxide or halide, lay 0.2 eV too near the valence band on average and up to 0.75."}, "notes": ["Charges from +3 to −1 were calculated, in a supercell of 48 atoms whose images lie 11.0 Å apart. There, at one mean-value k-point, away from Γ, VASP relaxed 30 defect structures with PBEsol, and then, with r²SCAN+rVV10, the best at each charge that the defect held. A relaxation stops, often at its first step in the second functional, once it is predicted to gain under 4 meV more in the first or 8 meV in the second, and that gain is counted. One that runs out of steps may have up to 50 meV left. The size correction (after Kumagai and Oba) uses a static permittivity of 10.3 to 10.6 by axis. Of three sites it is on the one that is lowest at a charge of +3, by 0.18 and 0.29 eV in PBEsol. Its other charges were started only there, and on another site its levels may differ.", "Where V has a partly filled d or f shell, its levels are less sure, since its structures and spins come from semilocal functionals, and a hybrid too can misplace such a shell.", "Only the nearest neighbours are listed, so longer bonds may be left out.", "The remaining notes are on the crystal's structure and ground state.", "Without spin–orbit coupling, a narrow gap in r²SCAN+rVV10 of a compound of Sb, Te, Hg or Tl can be too wide as well as too narrow.", "With spin–orbit coupling a gap in r²SCAN+rVV10 is usually too narrow, so it needn't be nearer the real one than the gap without."], "caution": "The crystal's structure or ground state is in some doubt; see the notes after the results.", "values": {"host_band_gap_eV": 1.35, "stable_charges": [1, 0], "transition_levels": [{"charges": "+1/0", "above_valence_band_eV": 0.47, "below_conduction_band_eV": 0.88}]}, "structure": {"cell": {"a": 4.493, "b": 9.017, "c": 6.305}, "sites": [["Cd", "1a", 0, 0, 0], ["Cd", "1b", 0, 0.5, 0.0561], ["Cd", "2h", 0.5, 0.2697, 0.4989], ["Te", "1c", 0.5, 0, 0.2673], ["Te", "2g", 0, 0.2628, 0.7653], ["S", "1d", 0.5, 0.5, 0.2623]], "relaxed_in": "r²SCAN+rVV10", "starting_structure": "a calculated one, made by putting other elements into a structure from the Materials Project or the Crystallography Open Database and relaxing it with the learned potential PET-OMat"}, "ground_state": {"method": "r²SCAN+rVV10", "program": "our DFT code", "energy_above_hull_meV_per_atom": 21, "magnetic_order": "none"}, "notes_on_the_results": {"notes": ["VASP then ran HSE06 on three of the defect's structures and on the perfect cell, with the atoms held. Those are the states that were stable in r²SCAN or might become so, with any other spin that lay lowest in PBEsol but that neither of the two could hold, and the hybrid hasn't tested any other charge. The valence-band top is the perfect cell's highest level, moved by r²SCAN's step from its k-point to the true top, and the gap of 1.3 eV is HSE06's by our DFT code. These values leave out spin–orbit coupling, which narrows the ground state's gap by 0.18 eV.", "As the Fermi level rises through the gap, the defect's charge goes from +1 to 0. (+1/0) lies 0.47 eV above the valence-band top and 0.88 eV below the conduction-band bottom. No negative state was found to be stable in the gap.", "Counting from the valence-band top, the study from r²SCAN+rVV10's energies, in the same gap, has (+1/0) at 0.62 eV.", "At a charge of +1, with two unpaired electrons and 90% of the atoms' spin on one V, it has 2 S at 2.35 Å and 2 Te at 2.68 Å, where Cd had 2 S at 2.60 Å and 2 Te at 2.82 Å. At a charge of 0, with three unpaired electrons and 94% of the atoms' spin on one V, it has 2 S at 2.43 Å and 2 Te at 2.76 Å, where Cd had 2 S at 2.60 Å and 2 Te at 2.82 Å.", "The remaining notes are on the crystal's structure and ground state.", "Another structure of this formula, one from Alexandria in space group Pmn2_1, lies 7 meV per atom below the crystal."]}, "run_times": {"this_property": ["Our DFT code, r²SCAN single point, 2 runs (8 atoms): 12 s (140 k-points) and 21 s (36 k-points) on 4 vCPUs (AMD EPYC).", "Our DFT code, r²SCAN single point with band energies, 4 runs (8 atoms): from 11 s (96 k-points, bands at 4 k-points) to 65 s (96 k-points, bands at 108 k-points) on 4 vCPUs, summing to 2.3 min.", "Our DFT code, HSE06 single point (8 atoms, 72 k-points): 81 s on 16 vCPUs (AMD EPYC).", "Our DFT code, r²SCAN DFPT Γ-point phonons, permittivity and Born charges with their ground state (8 atoms, 96 k-points, 350-point k-mesh for the density and further k-points of its own for the field's response): 9.9 min on 4 vCPUs (Intel Xeon Platinum 8488C).", "pydefect, finite-size charge corrections, 32 runs: 2 s each on 4 vCPUs (AMD EPYC), summing to 64 s.", "Its runs, timed or not, include those on the perfect crystal, and the semilocal search for the defect's structures."]}}